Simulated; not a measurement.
{"formula": "BaAg2In9", "space_group": "P6/mmm", "property": "orbital make-up of the electronic states", "method": {"name": "r²SCAN, with Löwdin's projections of the states", "program": "our DFT code", "known_error": "In our tests on 61 crystals, our DFT code and VASP agreed within 0.05 eV on a centre and 1 point on a share nine times in ten, but another choice of orbitals often changes a share by 10 to 60% of itself, and typically moves a centre by 0.1 eV, or by 0.3 for an early metal's d and 0.7 for a metal's p."}, "notes": ["Our DFT code projects the states on free atoms' orbitals, made orthogonal by Löwdin's method, and our own script averages over energy, so counts and shares are approximate.", "A shell's centre is the mean energy of the middle 80% of its filled states, over all its element's atoms, and its marks are the means around their 10% and 90% points. Its count includes its share of the bonds, so a formally empty shell has one too.", "Energies are from the Fermi level, and states are counted down to −12 eV, or −17 for Ba 5p, In 5s and In 5p. A shell may have gaps between its marks, so its centre is a mean and needn't be a level. Weight in a distant band can pull a mark far out, and the centre too.", "Densities of states are of both spins, and are converged to about 5%, except beside narrow peaks and in dips. Those at the Fermi level are averaged over about 0.1 eV, so beside a steep edge they take in its tail.", "The rest of the states lies in shells that aren't named, such as most elements' outer s, or in no orbital, as between the atoms. Most metals' empty p shells aren't projected on, so their neighbours' counts and shares take in part of that weight.", "The empty d shell of Ba is projected on for the shares, and not for the counts.", "The d shell of Ba is wide enough to take in part of the neighbours' states, so its weight at the Fermi level can be too high.", "These states are calculated without spin–orbit coupling, which would split Ba 5p and In 5p."], "values": {"filled_shells": {"Ba 5p": {"electrons_per_atom": 6.0, "centre_eV": -14.84, "lower_mark_eV": -15.1, "upper_mark_eV": -14.8}, "Ag 4d": {"electrons_per_atom": 9.7, "centre_eV": -5.82, "lower_mark_eV": -6.4, "upper_mark_eV": -4.7}, "In 5s": {"electrons_per_atom": 1.3, "centre_eV": -5.11, "lower_mark_eV": -8.3, "upper_mark_eV": -1.1}, "In 5p": {"electrons_per_atom": 2.0, "centre_eV": -3.27, "lower_mark_eV": -7.5, "upper_mark_eV": -0.6}}, "states_at_the_fermi_level_per_eV_per_atom": 0.48, "mean_states_per_eV_per_atom_in_ranges_from_the_fermi_level": {"−1.5 to 0 eV": 0.39, "−0.3 to 0 eV": 0.45, "0 to 0.3 eV": 0.46, "0 to 1.5 eV": 0.5}, "shares_at_the_fermi_level_percent": {"In 5p": 57, "In 5s": 25, "Ba 5d": 9, "Ag 4d": 3, "the rest": 6}, "states_at_the_fermi_level_per_eV_per_atom_of_its_element": {"Ba 5d": 0.52, "Ag 4d": 0.091, "In 5s": 0.16, "In 5p": 0.36}}, "structure": {"cell": {"a": 9.293, "c": 4.374}, "sites": [["Ba", "1a", 0, 0, 0], ["Ag", "2c", "1/3", "2/3", 0], ["In", "3f", 0.5, 0, 0], ["In", "6m", 0.201, 0.402, 0.5]], "relaxed_in": "r²SCAN", "starting_structure": "a calculated one from the Alexandria database"}, "ground_state": {"method": "r²SCAN", "program": "our DFT code", "energy_above_hull_meV_per_atom": 117, "magnetic_order": "none"}, "notes_on_the_results": {"notes": ["Within 1.5 eV of the Fermi level the density of states, per eV and atom and averaged over about 0.1 eV, is highest (0.65) at the upper end of that range. Within 1.5 eV of the Fermi level it is lowest (0.32) at −0.70 eV.", "The remaining notes are on the crystal's structure and ground state.", "Another structure of this formula, one from Alexandria in space group I4_1/amd, lies 43 meV per atom below the crystal."]}, "run_times": {"this_property": ["Our DFT code, r²SCAN single point with density of states, 2 runs (12 atoms, 200 k-points, 960-point k-mesh for the density of states): 35 to 68 s each on 16 vCPUs (Intel Xeon).", "Of these, the runs added for the analysis of the shells (methods run: r²SCAN) used 18 vCPU-minutes.", "Of these, the runs added for the analysis of the Fermi level (methods run: r²SCAN) used 9.3 vCPU-minutes.", "A calculation may also rest on runs that weren't added for it."]}}